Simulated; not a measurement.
{"formula": "SrFe2P2", "space_group": "I4/mmm", "property": "relaxed structure and formation energy", "method": {"name": "r²SCAN", "program": "dft", "known_error": "On magnetic metals in our tests, it missed measured formation enthalpies by 0.08 eV per atom and volumes by 2% on average. Its competing phases and elements may have used any of our builds. Put on one zero, their energies agreed within 0.13 meV per atom in nine of ten, but about one magnetic run in fifty ended in another state."}, "notes": ["A learned potential took the relaxation's first steps, and DFT finished it. No distortion of lower symmetry was looked for, except any that an order of spins or orbitals brings, so the crystal may be unstable against one.", "The hull is built from a list of measured and predicted phases of these elements, in the same method. Most of those were relaxed by a learned potential and then loosely by DFT, which in a few left the potential's cell as it was.", "In our tests the cohesive energies of 22 transition metals missed by 0.4 eV per atom on average, and a compound carries its elements' errors in proportion.", "The states at the Fermi level are averaged over about 0.1 eV.", "Our list of phases has no other structure of this formula, so none was compared.", "r²SCAN puts the magnetic metals Cr, Fe and Co too low in energy beside many of their compounds, so one that has been made can seem unstable, most of all where that element is among its competing phases. In our tests, the formation energies of CoSb, Co₂P, Zr₂Co, HfCo₂, FeGe, FeSi and Cr₃Si lay about 0.1 to 0.2 eV per atom above measured ones, but those of Pt's alloys with Cr or Fe (CrPt₃, FePt, FePt₃ and Fe₃Pt) lay about as far below.", "In square sheets of Fe in tetrahedra, r²SCAN gives moments that are too large, and often a gap. Real crystals with such sheets are mostly metals, with smaller moments or, as in FeSe and LiFeAs, no magnetic order.", "r²SCAN can give a metal moments that are too large, or that the real one lacks, and can choose the wrong order."], "caution": "Some of these results are doubtful; see the notes after them.", "values": {"formation_energy_eV_per_atom": -0.789, "energy_above_hull_meV_per_atom": 0, "cohesive_energy_eV_per_atom": 4.37, "band_gap_eV": 0.0, "states_at_fermi_level_per_eV_per_atom": 0.14, "unenhanced_sommerfeld_coefficient_mJ_per_K2_per_mol_of_atoms": 0.33, "density_g_per_cm3": 4.89, "volume_Å3_per_atom": 17.73, "magnetic_order": "antiferromagnetic", "kind_of_order_is_decided_in_this_method": true, "net_moment_μB_per_formula_unit": 0.0, "dimensions_of_bonding": 3, "is_polar": false, "nearest_neighbours_Å": {"Fe–P": 2.29, "Sr–P": 3.24}, "neighbours": {"Sr": "8 P at 3.24 Å [SrP₈ cube]", "Fe": "4 P at 2.29 Å and 4 Fe at 2.72 Å [FeP₄ tetrahedron, angles 107 to 114°]", "P": "4 Fe at 2.29 Å and 4 Sr at 3.24 Å"}, "shortest_distances_of_other_pairs_Å": {"Sr–Fe": 3.56, "Sr–Sr": 3.85}, "lowest_mixture_of_other_formulas": [{"formula": "Fe3P", "space_group": "I-4", "share_of_atoms": 0.4, "formation_energy_eV_per_atom": -0.264, "structure_is_from": "the Materials Project"}, {"formula": "SrP", "space_group": "P-62m", "share_of_atoms": 0.4, "formation_energy_eV_per_atom": -1.251, "structure_is_from": "the Materials Project"}, {"formula": "FeP", "space_group": "Pnma", "share_of_atoms": 0.2, "formation_energy_eV_per_atom": -0.45, "structure_is_from": "the Materials Project"}], "energy_above_that_mixture_meV_per_atom": -93}, "measured": ["Measured: Sommerfeld coefficient 2.32 mJ/(K²·mol of atoms) (heat capacity).", "Measured: band gap 0 eV (a metal, no gap)."], "structure": {"cell": {"a": 3.847, "c": 11.981}, "sites": [["Sr", "2a", 0, 0, 0], ["Fe", "4d", 0, 0.5, 0.25], ["P", "4e", 0, 0, 0.3536]], "relaxed_in": "r²SCAN", "before_relaxation": {"source": "a calculated one from the Materials Project", "space_group": "I4/mmm", "cell": {"a": 3.79, "c": 11.34}, "sites": [["Sr", "2a", 0, 0, 0], ["Fe", "4d", 0, 0.5, 0.25], ["P", "4e", 0, 0, 0.3442]]}}, "notes_on_the_results": {"notes": ["Through its 8 P, Sr shares faces with 4 Sr, edges with 4 Sr and 8 Fe, and corners with 16 Fe. Through its 4 P, Fe shares edges with 4 Sr and 4 Fe, and corners with 8 Sr and 4 Fe (Fe–P–Fe 114°).", "The formation energy is relative to fcc Sr (ferromagnetic in r²SCAN, unlike the real metal; the moments lower that metal by about 8 meV per Sr atom), ferromagnetic bcc Fe and black P (measured enthalpies usually start from red P or else from white P, which lies higher).", "In its magnetic order, a distortion strains the crystal by up to 1.6%, which is averaged out in the structure that is given.", "It has no gap, as the valence and conduction bands overlap, by at least 0.34 eV."]}, "run_times": {"relaxation_and_ground_state": ["r²SCAN single point, 22 runs: from 5 s (5 atoms, 100 k-points, spin-polarised) to 22 s (10 atoms, 288 k-points, spin-polarised, light settings) on 4 vCPUs (AMD EPYC), summing to 4.8 min.", "r²SCAN single point, 7 runs (spin-polarised): from 10 s (10 atoms, 480 k-points) to 30 s (20 atoms, 400 k-points) on 16 vCPUs (AMD EPYC), summing to 1.8 min.", "r²SCAN relaxation, 3 runs (5 atoms): from 13 s (512 k-points, 5 steps) to 21 s (400 k-points, spin-polarised, 6 steps) on 4 vCPUs (AMD EPYC), summing to 52 s.", "r²SCAN relaxation, 3 runs (spin-polarised): from 16 s (10 atoms, 200 k-points, 6 steps) to 40 s (20 atoms, 147 k-points, 7 steps) on 16 vCPUs (AMD EPYC), summing to 73 s.", "r²SCAN single point with band energies, 4 runs (10 atoms, 800 k-points, spin-polarised): from 15 s (bands at 34 k-points) to 40 s (bands at 706 k-points) on 16 vCPUs (AMD EPYC), summing to 95 s.", "Together these used 96 vCPU-minutes."]}}